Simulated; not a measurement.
{"formula": "Ba6Pt2AuN", "space_group": "R3", "property": "relaxed structure and formation energy", "method": {"name": "r²SCAN", "program": "dft", "known_error": "On alloys and other crystals with few anions or none in our tests, it missed measured formation enthalpies by 0.05 eV per atom and volumes by 1.5% on average. Its competing phases and elements may have used any of our builds. Put on one zero, their energies agreed within 0.13 meV per atom in nine of ten, but about one magnetic run in fifty ended in another state."}, "notes": ["A learned potential took the relaxation's first steps, and DFT finished it. No distortion of lower symmetry was looked for, except any that an order of spins or orbitals brings, so the crystal may be unstable against one.", "In our tests the cohesive energies of 22 transition metals missed by 0.4 eV per atom on average, and a compound carries its elements' errors in proportion.", "The states at the Fermi level are averaged over about 0.1 eV.", "A label such as Ba1 counts that element's sites, in the structure's order.", "The formation energy is relative to bcc Ba, fcc Pt, fcc Au and N₂ molecules."], "structure": {"cell": {"a": 7.645, "c": 21.763}, "sites": [["Ba", "9b", 0.0068, 0.3059, 0], ["Ba", "9b", 0.0098, 0.7175, 0.8466], ["Pt", "3a", 0, 0, 0.256], ["Pt", "3a", 0, 0, 0.7414], ["Au", "3a", 0, 0, 0.4294], ["N", "3a", 0, 0, 0.9281]], "relaxed_in": "r²SCAN", "before_relaxation": {"source": "a calculated one from the Alexandria database", "space_group": "R3", "cell": {"a": 7.765, "c": 21.9}, "sites": [["Ba", "9b", 0.0072, 0.3082, 0], ["Ba", "9b", 0.008, 0.7155, 0.8468], ["Pt", "3a", 0, 0, 0.2549], ["Pt", "3a", 0, 0, 0.742], ["Au", "3a", 0, 0, 0.4295], ["N", "3a", 0, 0, 0.93]]}}, "values": {"formation_energy_eV_per_atom": -0.657, "cohesive_energy_eV_per_atom": 3.84, "band_gap_eV": 0.0, "states_at_fermi_level_per_eV_per_atom": 0.42, "unenhanced_sommerfeld_coefficient_mJ_per_K2_per_mol_of_atoms": 1.0, "density_g_per_cm3": 6.44, "volume_Å3_per_atom": 36.72, "magnetic_order": "ferrimagnetic", "kind_of_order_is_decided_in_this_method": false, "net_moment_μB_per_formula_unit": 0.25, "dimensions_of_bonding": 3, "is_polar": true, "nearest_neighbours_Å": {"Ba–N": 2.79, "Ba–Pt": 3.13, "Ba–Au": 3.34}, "neighbours": {"Ba1": "1 N at 2.79 Å, 2 Pt at 3.13 and 3.16 Å and 1 Au at 3.36 Å", "Ba2": "1 N at 2.83 Å, 2 Pt at 3.16 and 3.17 Å and 1 Au at 3.34 Å", "Pt1": "6 Ba (3 at 3.13 and 3 at 3.16 Å) [octahedron, angles 79 to 95°]", "Pt2": "6 Ba (3 at 3.16 and 3 at 3.17 Å) [octahedron, angles 74 to 97°]", "Au": "6 Ba (3 at 3.34 and 3 at 3.36 Å)", "N": "6 Ba (3 at 2.79 and 3 at 2.83 Å) [NBa₆ octahedron, angles 85 to 93°]"}, "shortest_distances_of_other_pairs_Å": {"Pt–Au": 3.77, "Ba–Ba": 3.81}, "energy_above_hull_meV_per_atom": null}, "notes_on_the_results": {"notes": ["The energy above the hull has no value, since the competing phases weren't searched for spins that no one atom holds, which could lower them too. Nor were the elements, so the formation energy may be too low. The crystal's state without spin lies at least 78 meV per atom above the hull, by our list of measured and predicted phases in the same method, and perhaps much more.", "The magnetic order is undecided, since the lowest states are too close to rank with confidence. The spin density's absolute value adds up to 0.64 μB per formula unit, and the moments within atomic spheres, without their signs, to 0.06. Before it's relaxed, this state lies 1.4 meV per atom below the one without spin, and 1.5 on a finer k-mesh. DFT often gives a metal weak moments that the real one lacks, so this one's may not be real.", "The lowest antiferromagnetic state lies 0.6 meV per atom above this one, with the full k-points and before either is relaxed.", "Its bands and formation energy have no values with spin–orbit coupling, since the run with it ended with other moments than the run without, which may or may not be the coupling's doing. Those runs have no gap, with the coupling or without it."]}, "run_times": {"relaxation_and_ground_state": ["The learned potential PET-MAD, first guess at the structure, which DFT may not use (10 atoms): 12 s on 4 vCPUs (AMD EPYC).", "r²SCAN single point, 4 runs (10 atoms): from 11 s (98 k-points, light settings) to 43 s (3×3×3 k-mesh, spin-polarised) on 4 vCPUs, summing to 94 s.", "r²SCAN relaxation, 2 runs (10 atoms): 10 s (100 k-points, 6 steps) and 16 s (320 k-points, 2 steps) on 16 vCPUs.", "r²SCAN single point, 14 runs: from 35 s (10 atoms, 4×4×4 k-mesh, light settings) to 4.9 min (10 atoms, 320 k-points, spin-polarised) on 4 vCPUs (Intel Xeon), summing to 31 min.", "r²SCAN single point (20 atoms, 200 k-points, spin-polarised): 9.1 min on 16 vCPUs (Intel Xeon).", "r²SCAN single point, 2 runs (spin-polarised): 17 min (10 atoms, 675 k-points) and 22 min (20 atoms, 200 k-points) on 4 vCPUs (Intel Xeon).", "r²SCAN single point (20 atoms, 200 k-points, spin-polarised): 10 min on 16 vCPUs (Intel Xeon).", "r²SCAN relaxation (10 atoms, 400 k-points, spin-polarised, 4 steps): 3.1 min on 16 vCPUs (Intel Xeon).", "r²SCAN single point with band energies (10 atoms, 400 k-points, bands at 138 k-points, spin-polarised): 6.3 min on 4 vCPUs (Intel Xeon).", "r²SCAN single point with density of states (10 atoms, 4×4×4 k-mesh, 8×8×8 k-mesh for the density of states, spin-polarised): 2.1 min on 4 vCPUs (Intel Xeon).", "r²SCAN+SOC single point with density of states (10 atoms, 4×4×4 k-mesh, 8×8×8 k-mesh for the density of states): 7.5 min on 16 vCPUs (Intel Xeon).", "Together these used 13 vCPU-hours."]}}